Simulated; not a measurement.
{"formula": "Cs2RbIrO6", "space_group": "Fm-3m", "property": "relaxed structure and formation energy", "method": {"name": "r²SCAN", "program": "dft", "known_error": "On oxides and halides in our tests, it missed measured formation enthalpies by 0.07 eV per atom and volumes by 1% on average. Its competing phases and elements may have used any of our builds. Put on one zero, their energies agreed within 0.13 meV per atom in nine of ten, but about one magnetic run in fifty ended in another state."}, "notes": ["A learned potential took the relaxation's first steps, and DFT finished it. No distortion of lower symmetry was looked for, except any that an order of spins or orbitals brings, so the crystal may be unstable against one.", "The values with spin–orbit coupling rest on a further run, with no atom moved. All the others leave it out.", "The hull is built from a list of measured and predicted phases of these elements, in the same method. Most of those were relaxed by a learned potential and then loosely by DFT, which in a few left the potential's cell as it was.", "In our tests the cohesive energies of 22 transition metals missed by 0.4 eV per atom on average, and a compound carries its elements' errors in proportion.", "The formation energy is relative to bcc Cs, bcc Rb, fcc Ir and O₂ molecules.", "Our list of phases has no other structure of this formula, so none was compared."], "caution": "Some of these results are doubtful; see the notes after them.", "values": {"formation_energy_eV_per_atom": -1.121, "energy_above_hull_meV_per_atom": 66, "cohesive_energy_eV_per_atom": 3.75, "band_gap_eV": 0.75, "gap_is_direct": false, "least_direct_gap_eV": 0.77, "density_g_per_cm3": 5.5, "volume_Å3_per_atom": 19.3, "magnetic_order": "none", "formation_energy_with_spin_orbit_eV_per_atom": -1.125, "band_gap_with_spin_orbit_eV": 0.69, "least_direct_gap_with_spin_orbit_eV": 0.71, "dimensions_of_bonding": 3, "is_polar": false, "nearest_neighbours_Å": {"Ir–O": 1.84, "Rb–O": 2.75, "Cs–O": 3.28}, "neighbours": {"Cs": "12 O at 3.28 Å [distorted CsO₁₂ cuboctahedron]", "Rb": "6 O at 2.75 Å [RbO₆ octahedron]", "Ir": "6 O at 1.84 Å [IrO₆ octahedron]", "O": "1 Ir at 1.84 Å, 1 Rb at 2.75 Å and 4 Cs at 3.28 Å"}, "shortest_distances_of_other_pairs_Å": {"Cs–Rb": 3.97, "Cs–Ir": 3.97}, "lowest_mixture_of_other_formulas": [{"formula": "Cs3IrO5", "space_group": "Cmcm", "share_of_atoms": 0.56, "formation_energy_eV_per_atom": -1.322, "structure_is_from": "our own calculations"}, {"formula": "Rb3IrO5", "space_group": "P3_121", "share_of_atoms": 0.22, "formation_energy_eV_per_atom": -1.299, "structure_is_by_analogy": true}, {"formula": "Cs(O2)4", "space_group": "Immm", "share_of_atoms": 0.12, "formation_energy_eV_per_atom": -0.352, "structure_is_by_analogy": true}, {"formula": "Rb4Ir2O9", "space_group": "P-1", "share_of_atoms": 0.1, "formation_energy_eV_per_atom": -1.188, "structure_is_from": "our own calculations"}], "energy_above_that_mixture_meV_per_atom": 66}, "structure": {"cell": {"a": 9.173}, "sites": [["Cs", "8c", 0.25, 0.25, 0.25], ["Rb", "4a", 0, 0, 0], ["Ir", "4b", 0.5, 0.5, 0.5], ["O", "24e", 0.2997, 0, 0]], "relaxed_in": "r²SCAN", "before_relaxation": {"source": "a calculated one from the Open Quantum Materials Database", "space_group": "Fm-3m", "cell": {"a": 9.092}, "sites": [["Cs", "8c", 0.25, 0.25, 0.25], ["Rb", "4a", 0, 0, 0], ["Ir", "4b", 0.5, 0.5, 0.5], ["O", "24e", 0.2952, 0, 0]]}}, "notes_on_the_results": {"notes": ["No moments survive from a start with parallel spins.", "The band gap is indirect, from Γ to X. The least direct gap lies at X.", "In our tests on compounds of Rh, Ir, Pd, Pt or Au with oxygen or a halogen, so narrow a gap in r²SCAN was typically 45 to 65% narrower than HSE06's, which may itself be too wide."]}, "run_times": {"relaxation_and_ground_state": ["The learned potential PET-MAD, first guess at the structure, which DFT may not use (10 atoms): 10 s on 4 vCPUs (AMD EPYC).", "r²SCAN single point, 3 runs (10 atoms): from 6 s (4×4×4 k-mesh) to 9 s (4×4×4 k-mesh, spin-polarised) on 4 vCPUs (Intel Xeon), summing to 23 s.", "r²SCAN relaxation (10 atoms, 5×5×5 k-mesh, 4 steps): 9 s on 4 vCPUs (Intel Xeon).", "r²SCAN single point with band energies, 3 runs (10 atoms, 5×5×5 k-mesh): from 7 s (bands at 12 k-points) to 11 s (bands at 47 k-points) on 4 vCPUs (Intel Xeon), summing to 25 s.", "r²SCAN+SOC single point with band energies (10 atoms, 4×4×4 k-mesh, bands at 9 k-points): 14 s on 4 vCPUs (Intel Xeon).", "Together these used 5.4 vCPU-minutes."]}}